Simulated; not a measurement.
{"series": "added S, on bare HfN(100)", "what_changes": "the coverage", "about": "These values are gathered from the members' own records, and the series may have further members that aren't given here. A pair of members is compared in the methods that have both. The methods disagree on it if two put it in opposite orders, each by more than any stated margin, and it's otherwise too close to tell if one is within that margin. Signs are counted likewise. A percentage is null where the mean size is within the margin. Agreement between methods doesn't show that they're right.", "quantities": [{"quantity": "the mean energy of 1/2 S₂(g) → S(surface), in eV", "methods_and_checks": ["r²SCAN+rVV10, on the lowest structures that a search on learned potentials and DFT's relaxations found. A mean or a change counts from the starting surface. RPBE and rev-vdW-DF2 are single points on the r²SCAN+rVV10 structures and lattice, and of those only rev-vdW-DF2 has dispersion. The cell keeps the untreated lattice, so a modified layer can be strained. Energies have no zero-point, thermal or spin–orbit terms, and none is a barrier. These values haven't been checked against measurements."], "members": [{"member": "1.2 per nm², or 1/8 for each (1×1) cell of the unreconstructed face", "note": "The added atoms lie on the surface, and break none of its back bonds.", "r²SCAN+rVV10": -3.07, "RPBE": -2.39, "rev-vdW-DF2": -2.65}, {"member": "2.5 per nm², or 1/4 for each (1×1) cell of the unreconstructed face", "note": "Back bonds broken in the cell: 1. Added atoms that lie beneath a neighbour: 0. A structure with no broken back bond, and no added atom beneath a neighbour, is within 0.01 eV for each added atom, which is too near to rank.", "r²SCAN+rVV10": -2.97, "RPBE": -2.33, "rev-vdW-DF2": -2.58}, {"member": "4.9 per nm², or 1/2 for each (1×1) cell of the unreconstructed face", "note": "Back bonds broken in the cell: 6. Added atoms that lie beneath a neighbour: 0. Atoms other than H, N, O, S and halogens that lie over 1.2 Å from the starting places that they best match: 2 Hf (up to 2.0 Å; 1 lifted by over 1.5 Å, and at most 1.7). Its own record lists a doubt.", "r²SCAN+rVV10": -2.99, "RPBE": -2.34, "rev-vdW-DF2": -2.57}, {"member": "7.4 per nm², or 3/4 for each (1×1) cell of the unreconstructed face", "note": "Back bonds broken in the cell: 12. Added atoms that lie beneath a neighbour: 0. Atoms other than H, N, O, S and halogens that lie over 1.2 Å from the starting places that they best match: 4 Hf (up to 2.2 Å). Its own record lists a doubt.", "r²SCAN+rVV10": -3.1, "RPBE": -2.41, "rev-vdW-DF2": -2.68}, {"member": "9.8 per nm², or 1 for each (1×1) cell of the unreconstructed face", "note": "Back bonds broken in the cell: 16. Added atoms that lie beneath a neighbour: 0. Atoms other than H, N, O, S and halogens that lie over 1.2 Å from the starting places that they best match: 4 Hf (up to 2.0 Å). New bonds among the surface's own atoms: 4 Hf–N. Its own record lists a doubt.", "r²SCAN+rVV10": -2.83, "RPBE": -2.16, "rev-vdW-DF2": -2.47}, {"member": "14.7 per nm², or 3/2 for each (1×1) cell of the unreconstructed face", "note": "Back bonds broken in the cell: 39. Added atoms that lie beneath a neighbour: 4. Atoms other than H, N, O, S and halogens that lie over 1.2 Å from the starting places that they best match: 8 Hf (up to 6.1 Å; 5 lifted by over 1.5 Å, and at most 5.7). With so many moved, another matching of the atoms could give far fewer broken and new bonds. New bonds among the surface's own atoms: 8 Hf–N. Its own record lists a doubt.", "r²SCAN+rVV10": -2.14, "RPBE": -1.58, "rev-vdW-DF2": -1.82}, {"member": "19.6 per nm², or 2 for each (1×1) cell of the unreconstructed face", "note": "Back bonds broken in the cell: 45. Added atoms that lie beneath a neighbour: 10. Atoms other than H, N, O, S and halogens that lie over 1.2 Å from the starting places that they best match: 11 Hf (up to 5.2 Å; 6 lifted by over 1.5 Å, and at most 4.7). With so many moved, another matching of the atoms could give far fewer broken and new bonds. New bonds among the surface's own atoms: 7 Hf–N. Its own record lists a doubt.", "r²SCAN+rVV10": -1.72, "RPBE": -1.17, "rev-vdW-DF2": -1.48}], "agreement": {"margin": 0.03, "all methods": {"on_each_member's_sign": {"agree": 7, "disagree": 0}, "on_each_pair's_order": {"agree": 19, "disagree": 0, "too_close_to_tell": 2}}, "RPBE against r²SCAN+rVV10": {"on_each_member's_sign": {"agree": 7, "disagree": 0}, "on_each_pair's_order": {"agree": 19, "disagree": 0, "too_close_to_tell": 2}, "mean_difference": 0.634, "mean_absolute_difference_as_percent_of_the_mean_size": 23.6, "mean_absolute_difference_in_changes_between_members_as_percent_of_their_mean_size": 11.2}, "rev-vdW-DF2 against r²SCAN+rVV10": {"on_each_member's_sign": {"agree": 7, "disagree": 0}, "on_each_pair's_order": {"agree": 19, "disagree": 0, "too_close_to_tell": 2}, "mean_difference": 0.367, "mean_absolute_difference_as_percent_of_the_mean_size": 13.7, "mean_absolute_difference_in_changes_between_members_as_percent_of_their_mean_size": 13.0}}}, {"quantity": "the change of the work function, in eV", "methods_and_checks": [{"for": ["1.2 per nm², or 1/8 for each (1×1) cell of the unreconstructed face"], "about": "r²SCAN+rVV10, on the lowest structures that a search on learned potentials and DFT's relaxations found. A mean or a change counts from the starting surface. RPBE and rev-vdW-DF2 are single points on the r²SCAN+rVV10 structures and lattice, and of those only rev-vdW-DF2 has dispersion. The cell keeps the untreated lattice, so a modified layer can be strained. Energies have no zero-point, thermal or spin–orbit terms, and none is a barrier. These values haven't been checked against measurements."}, {"for": ["2.5 per nm², or 1/4 for each (1×1) cell of the unreconstructed face", "4.9 per nm², or 1/2 for each (1×1) cell of the unreconstructed face", "7.4 per nm², or 3/4 for each (1×1) cell of the unreconstructed face", "9.8 per nm², or 1 for each (1×1) cell of the unreconstructed face", "14.7 per nm², or 3/2 for each (1×1) cell of the unreconstructed face", "19.6 per nm², or 2 for each (1×1) cell of the unreconstructed face"], "about": "r²SCAN+rVV10, on the lowest structures that a search on learned potentials and DFT's relaxations found. A mean or a change counts from the starting surface. RPBE and rev-vdW-DF2 are single points on the r²SCAN+rVV10 structures and lattice, and of those only rev-vdW-DF2 has dispersion. The cell keeps the untreated lattice, so a modified layer can be strained. Energies have no zero-point, thermal or spin–orbit terms, and none is a barrier. These values haven't been checked against measurements. A rebuilt layer's shift of levels depends on the structure that its search ended in, which all the methods share. In 76 such layers a second search moved it by a mean 22% (0.24 eV) in r²SCAN+rVV10, and by up to 2 eV, with a change of sign. It moved 78 plain overlayers' shifts by a mean 4%, and seven of those by 0.05 to 0.5 eV."}], "members": [{"member": "1.2 per nm², or 1/8 for each (1×1) cell of the unreconstructed face", "r²SCAN+rVV10": 1.21, "RPBE": 1.27, "rev-vdW-DF2": 1.13}, {"member": "2.5 per nm², or 1/4 for each (1×1) cell of the unreconstructed face", "r²SCAN+rVV10": 2.22, "RPBE": 2.27, "rev-vdW-DF2": 2.04}, {"member": "4.9 per nm², or 1/2 for each (1×1) cell of the unreconstructed face", "note": "Its own record lists a doubt.", "r²SCAN+rVV10": 2.58, "RPBE": 2.65, "rev-vdW-DF2": 2.36}, {"member": "7.4 per nm², or 3/4 for each (1×1) cell of the unreconstructed face", "note": "Its own record lists a doubt.", "r²SCAN+rVV10": 2.67, "RPBE": 2.74, "rev-vdW-DF2": 2.43}, {"member": "9.8 per nm², or 1 for each (1×1) cell of the unreconstructed face", "note": "Its own record lists a doubt.", "r²SCAN+rVV10": 3.56, "RPBE": 3.55, "rev-vdW-DF2": 3.23}, {"member": "14.7 per nm², or 3/2 for each (1×1) cell of the unreconstructed face", "note": "Its own record lists a doubt.", "r²SCAN+rVV10": 4.3, "RPBE": 4.18, "rev-vdW-DF2": 3.78}, {"member": "19.6 per nm², or 2 for each (1×1) cell of the unreconstructed face", "note": "Its own record lists a doubt.", "r²SCAN+rVV10": 3.72, "RPBE": 3.65, "rev-vdW-DF2": 3.3}], "agreement": {"margin": 0.03, "all methods": {"on_each_member's_sign": {"agree": 7, "disagree": 0}, "on_each_pair's_order": {"agree": 21, "disagree": 0}}, "RPBE against r²SCAN+rVV10": {"on_each_member's_sign": {"agree": 7, "disagree": 0}, "on_each_pair's_order": {"agree": 21, "disagree": 0}, "mean_difference": 0.00714, "mean_absolute_difference_as_percent_of_the_mean_size": 2.2, "mean_absolute_difference_in_changes_between_members_as_percent_of_their_mean_size": 6.9}, "rev-vdW-DF2 against r²SCAN+rVV10": {"on_each_member's_sign": {"agree": 7, "disagree": 0}, "on_each_pair's_order": {"agree": 21, "disagree": 0}, "mean_difference": -0.284, "mean_absolute_difference_as_percent_of_the_mean_size": 9.8, "mean_absolute_difference_in_changes_between_members_as_percent_of_their_mean_size": 14.4}}}, {"quantity": "the energy to take off Hf(g), in eV", "methods_and_checks": ["r²SCAN+rVV10. Each value is one local removal from the lowest structure that a search found, with ligands from within 5 Å. What stays behind was only relaxed, so a value is an upper bound, and can jump by several eV between members with the atom that was within reach and how well its hole heals. All the methods share those structures, so their agreement doesn't make such a jump a trend in etching. None has been checked against a measurement. RPBE and rev-vdW-DF2 are single points on the r²SCAN+rVV10 structures and lattice, and of those only rev-vdW-DF2 has dispersion. The cell keeps the untreated lattice, so a modified layer can be strained. Energies have no zero-point, thermal or spin–orbit terms, and none is a barrier."], "members": [{"member": "1.2 per nm², or 1/8 for each (1×1) cell of the unreconstructed face", "note": "Bonds cut: 5 Hf–N and 1 Hf–S.", "r²SCAN+rVV10": 8.89, "RPBE": 7.63, "rev-vdW-DF2": 8.93}, {"member": "2.5 per nm², or 1/4 for each (1×1) cell of the unreconstructed face", "note": "Bonds cut: 5 Hf–N and 1 Hf–S. Its own record lists a doubt.", "r²SCAN+rVV10": 8.54, "RPBE": 7.47, "rev-vdW-DF2": 8.63}, {"member": "4.9 per nm², or 1/2 for each (1×1) cell of the unreconstructed face", "note": "Bonds cut: 5 Hf–N and 1 Hf–S. Its own record lists a doubt.", "r²SCAN+rVV10": 8.63, "RPBE": 7.39, "rev-vdW-DF2": 8.66}, {"member": "7.4 per nm², or 3/4 for each (1×1) cell of the unreconstructed face", "note": "Bonds cut: 2 Hf–N and 2 Hf–S. Its own record lists a doubt.", "r²SCAN+rVV10": 11.13, "RPBE": 9.45, "rev-vdW-DF2": 10.73}, {"member": "9.8 per nm², or 1 for each (1×1) cell of the unreconstructed face", "note": "Bonds cut: 3 Hf–N and 3 Hf–S. Its own record lists a doubt.", "r²SCAN+rVV10": 11.54, "RPBE": 9.99, "rev-vdW-DF2": 11.21}, {"member": "14.7 per nm², or 3/2 for each (1×1) cell of the unreconstructed face", "note": "Bonds cut: 6 Hf–S. With the rest in its lowest known form it would be 11.74 eV in r²SCAN+rVV10, by a run with a doubt. Its own record lists a doubt.", "r²SCAN+rVV10": 11.86, "RPBE": 10.19, "rev-vdW-DF2": 11.18}, {"member": "19.6 per nm², or 2 for each (1×1) cell of the unreconstructed face", "note": "Bonds cut: 5 Hf–S and 1 Hf–N. Its own record lists a doubt.", "r²SCAN+rVV10": 12.08, "RPBE": 10.35, "rev-vdW-DF2": 11.42}], "agreement": {"margin": 0.03, "all methods": {"on_each_member's_sign": {"agree": 7, "disagree": 0}, "on_each_pair's_order": {"agree": 19, "disagree": 1, "too_close_to_tell": 1}}, "RPBE against r²SCAN+rVV10": {"on_each_member's_sign": {"agree": 7, "disagree": 0}, "on_each_pair's_order": {"agree": 20, "disagree": 1}, "mean_difference": -1.46, "mean_absolute_difference_as_percent_of_the_mean_size": 14.0, "mean_absolute_difference_in_changes_between_members_as_percent_of_their_mean_size": 16.6}, "rev-vdW-DF2 against r²SCAN+rVV10": {"on_each_member's_sign": {"agree": 7, "disagree": 0}, "on_each_pair's_order": {"agree": 19, "disagree": 0, "too_close_to_tell": 2}, "mean_difference": -0.273, "mean_absolute_difference_as_percent_of_the_mean_size": 3.1, "mean_absolute_difference_in_changes_between_members_as_percent_of_their_mean_size": 21.0}}}]}